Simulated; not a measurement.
{"property": "migration barrier of a dopant or an impurity", "host": "Al", "host_structure": "fcc", "guest": "Ge", "defect": "Ge on a site of Al, paired with a vacancy of Al", "definition": "The highest point of the lowest path that was found on which the guest can travel without end in at least one direction, counted from the defect's lowest form (a form is a relaxed local minimum). As for diffusion in equilibrium, the path needn't pass through that form, though a guest that starts there has to get out of it first. Only paths on which the vacancy stays within 4.0 Å of the guest's site count, so the path has any way that the vacancy needs round the guest as well as their exchange. It leaves out the energy to form the vacancy.", "method": "Plane-wave PAW DFT in our DFT code, on the host's r²SCAN lattice, with the supercell fixed and all atoms free. Forms were relaxed from many starts and joined by climbing-image elastic bands, in r²SCAN at 420 eV, in 108 sites with 3×3×3 k-points. In all it took 7 relaxations and 9 bands in r²SCAN. r²SCAN's barrier is from single points on the deciding structures, at 520 eV with 6×6×6 k-points. It has no spin polarisation. There is no zero-point, thermal, spin–orbit or added dispersion term.", "known_errors": "r²SCAN missed 10 measured activation energies of solutes in Cu and Al by 0.23 eV on average (at worst 0.56 too low). No other host was checked. The search can miss a lower form or path. A second one, with other random starts and twice the effort, moved 3 of 97 barriers by over 0.1 eV. VASP, on the same structures, came within 0.02 eV of 18 r²SCAN barriers of closed-shell defects in hosts with a gap, on average, and 0.11 at worst.", "migration_barrier_eV": {"r2SCAN": 0.81}, "r2SCAN_barrier_is_for_travel": "in all three dimensions", "highest_hop_in_which_the_guest_moves": {"top_over_the_lowest_form_eV": {"r2SCAN": 0.47}, "top_over_its_own_lower_end_in_r2SCAN_as_relaxed_eV": 0.5}, "diffusion_by_thermal_vacancies": {"about": "The activation energy is the formation energy, less the binding (positive if they attract), plus the migration barrier, all in r²SCAN.", "r2SCAN_vacancy_formation_eV": 0.79, "r2SCAN_binding_of_the_lowest_pair_eV": 0.15, "r2SCAN_activation_energy_eV": 1.45}, "directions": {"about": "These are r²SCAN's as relaxed, and those by extent count from form A. Directions and planes are in the conventional cell, and stand for their equivalents, which together may span more dimensions than one path does. All but the lowest had a lighter search, and so are upper bounds.", "r2SCAN_barriers_by_extent_of_travel_eV": {"in all three dimensions": 0.82}}, "path": {"about": "Structures and energies here are r²SCAN's as relaxed, before the final single points, and energies count from form A. A letter stands for all of a form's copies by symmetry, and a hop may be taken either way. Up to five of the lowest forms are listed, with those on the path. Other atoms than those named may lie well off their sites.", "forms": {"A": {"r2SCAN_energy_eV": 0.0, "is": "Ge on a site of Al, with a site of Al empty 2.8 Å from its own. Nearest to the guest are 11 Al at 2.77 to 2.91 Å."}, "B": {"r2SCAN_energy_eV": 0.15, "is": "Ge on a site of Al, with a site of Al empty 4.0 Å from its own. Nearest to the guest are 12 Al at 2.83 to 2.85 Å."}}, "hops": [{"hop": 1, "between": ["A", "A"], "largest_moves": "Al by 2.8 Å", "r2SCAN_energies_along_it_eV": [0.0, 0.16, 0.65, 0.82, 0.79, 0.42, 0.16, 0.0], "is_the_highest": true}, {"hop": 2, "between": ["A", "A"], "largest_moves": "Ge by 2.6 Å", "r2SCAN_energies_along_it_eV": [0.0, 0.14, 0.39, 0.5, 0.39, 0.14, 0.0]}], "a_sequence_of_hops_that_repeats": [1, 2], "at_the_highest_saddle": "Nearest to the guest are 11 Al at 2.56 to 2.99 Å."}, "r2SCAN_as_relaxed_by_sites_in_the_supercell_eV": {"108": 0.82}, "structures": {"about": "The cells are the host's r²SCAN ones. The atoms are those within 4.5 Å of the guest, in Å from it, as r²SCAN relaxed them. The saddle needn't lie beside the lowest form.", "space_group": "Fm-3m (225)", "conventional_cell_ang": [[3.992, 0.0, 0.0], [0.0, 3.992, 0.0], [0.0, 0.0, 3.992]], "supercell_ang": [[0.0, 0.0, 11.975], [11.975, 0.0, 0.0], [0.0, 11.975, 0.0]], "lowest_form": ["Ge 0.00 0.00 0.00", "Al -0.05 1.94 1.98", "Al 1.94 -0.05 1.98", "Al -0.05 1.94 -1.98", "Al 1.94 -0.05 -1.98", "Al -2.08 1.94 0.00", "Al 1.94 -2.08 0.00", "Al -2.07 -0.07 -2.00", "Al -2.07 -0.07 2.00", "Al -0.06 -2.07 2.00", "Al -0.07 -2.07 -2.00", "Al -2.06 -2.06 0.00", "Al -0.05 3.90 0.00", "Al 3.90 -0.05 0.00", "Al -0.07 -0.07 3.98", "Al -0.07 -0.07 -3.99", "Al -4.05 -0.07 0.00", "Al -0.07 -4.05 0.00"], "highest_saddle": ["Ge 0.00 0.00 0.00", "Al 1.06 2.07 1.06", "Al 0.04 -1.92 -1.99", "Al -1.99 -1.92 0.04", "Al -1.97 0.12 -1.97", "Al 2.06 -1.92 0.04", "Al 0.04 -1.92 2.06", "Al 2.05 0.12 -1.94", "Al -1.94 0.12 2.05", "Al 0.07 2.13 -1.91", "Al -1.91 2.13 0.07", "Al 2.11 -0.04 2.11", "Al 0.04 -3.88 0.04", "Al 0.04 0.12 -3.94", "Al -3.94 0.12 0.04", "Al 4.00 0.12 0.04", "Al 0.04 0.12 4.00", "Al 0.01 4.21 0.01"]}, "warnings_in_any_run_including_those_set_aside": {"cutoff_below_recommended": "The cutoff of 420 eV is below the recommended 500 eV."}, "run_times": ["a stretch of the search, which is many r²SCAN relaxations and elastic bands, in our DFT code (107 atoms): 4,103 s on 16 vCPUs (AMD EPYC).", "r²SCAN single point, at the higher cutoff and on the finer mesh, in our DFT code, 5 runs (107 atoms): 300 to 409 s each on 16 vCPUs (AMD EPYC).", "r²SCAN relaxation and single point of a cell without the pair, in our DFT code, 3 runs (107 to 108 atoms): 467 to 530 s each on 16 vCPUs (AMD EPYC)."]}